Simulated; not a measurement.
{"formula": "La2HfZrPt2", "space_group": "Ibam", "property": "electric field gradients and quadrupole couplings", "method": {"name": "r²SCAN", "program": "our DFT code", "known_error": "In our tests on 74 crystals, 83 quadrupole couplings of various elements lay typically 10% from the measured ones, and within 25% four times in five, though small ones can be far off."}, "notes": ["The gradients are for atoms at rest. Vzz is the tensor's principal value of largest size. A coupling is the size of eQVzz/h, for the isotope's tabulated quadrupole moment Q (Stone, IAEA, INDC(NDS)-0833, 2021). The gradients are calculated with harder PAW data than usual, which can change the gradients at elements other than Pt by about a tenth.", "Spin–orbit coupling is left out, which can move the gradients at and beside Hf and Pt. In our tests it moved some heavy elements' by next to nothing, and Bi's in Bi₂Se₃ by over half.", "The gradient at Pt is what is left of large parts that cancel. In our repeats of gradients over 0.3 × 10²¹ V/m² that passed our other checks, our DFT code's and VASP's sizes differed by over a quarter at 3 of 36 sites of Pd and 12 of 55 of Pt."], "caution": "Some of these results are doubtful; see the notes after them.", "values": {"sites": {"La": {"Vzz_1e21_V_per_m2": -1.75, "asymmetry": 0.08, "isotope": "139La", "quadrupole_coupling_size_MHz": 8.7, "highest_NQR_line_MHz": 1.86}, "Hf": {"Vzz_1e21_V_per_m2": 11.4, "asymmetry": 0.08, "isotope": "177Hf", "quadrupole_coupling_size_MHz": 930, "highest_NQR_line_MHz": 199}, "Zr": {"Vzz_1e21_V_per_m2": 5.61, "asymmetry": 0.14, "isotope": "91Zr", "quadrupole_coupling_size_MHz": 23.9, "highest_NQR_line_MHz": 7.14}}}, "structure": {"cell": {"a": 6.691, "b": 13.773, "c": 6.688}, "sites": [["La", "8j", 0.2476, 0.1903, 0], ["Hf", "4a", 0, 0, 0.25], ["Zr", "4b", 0.5, 0, 0.25], ["Pt", "8j", 0.2469, 0.9046, 0]], "relaxed_in": "r²SCAN", "starting_structure": "a calculated one from the Alexandria database"}, "ground_state": {"method": "r²SCAN", "program": "our DFT code", "energy_above_hull_meV_per_atom": 0, "magnetic_order": "none"}, "notes_on_the_results": {"notes": ["At Pt, a coarser mesh of k-points changes the gradient by 18%.", "Among the atoms of Pt, Vzz lies along 2 different directions.", "By Löwdin's projections, Pt's d orbitals hold 8.81 electrons, and dxy + dx²−y² − (dxz + dyz)/2 − dz² is −0.05, with z along the axis of Vzz. These counts move charge from anions to cations, so they compare only between sites with like neighbours, and to about 0.03 electron. A positive imbalance makes Vzz more positive, but uneven p orbitals, which aren't counted, often outweigh it.", "At La, Hf and Zr, a coarser mesh of k-points may change the gradient by up to a quarter, or by 0.04 × 10²¹ V/m² where it is small."]}, "run_times": {"this_property": ["Our DFT code, r²SCAN single point with electric field gradients, 2 runs (12 atoms, 800 eV cutoff): 33 s (288 k-points) and 54 s (600 k-points) on 16 vCPUs (AMD EPYC).", "Our DFT code, r²SCAN single point (12 atoms, 288 k-points): 24 s on 16 vCPUs (AMD EPYC).", "Together these used 30 vCPU-minutes."]}}